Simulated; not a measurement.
{"formula": "Mn2Au8Al", "space_group": "C2/m", "property": "Bader charges", "method": {"name": "r²SCAN, with Bader's analysis of the density", "program": "our DFT code", "known_error": "In our tests on over 100 crystals, our DFT code's and VASP's mean charges of an element differed by 0.01 e in the median, and by about 0.3 e at most, in perchlorates, where our DFT code's match a calculation with all the electrons."}, "notes": ["Sites are numbered by element in the order of the structure's list, and are given only where an element's atoms differ by 0.05 e or more.", "A Bader charge is not an oxidation state: in a salt it's usually smaller, and in an alloy it also counts how the atoms share the space.", "Our own script averages the atoms' charges, and gives any maximum of the density on a bond between two like atoms of a non-metal or metalloid to those atoms.", "Electrons between the atoms, as in an electride, count as an atom's unless the density has a maximum there.", "The values leave out spin–orbit coupling.", "The remaining notes are on the crystal's structure and ground state.", "r²SCAN can give a metal moments that are too large, or that the real one lacks, and can choose the wrong order."], "caution": "The crystal's structure or ground state is in some doubt; see the notes after the results.", "values": {"mean_charges_e": {"Mn": 1.03, "Au": -0.48, "Al": 1.74}, "charges_of_unlike_sites_e": {"Au1": -0.52, "Au2": -0.48, "Au3": -0.48, "Au4": -0.42}, "mean_basin_volumes_Å3": {"Mn": 11.2, "Au": 19.4, "Al": 7.9}}, "structure": {"cell": {"a": 14.484, "b": 4.169, "c": 6.403, "beta": 106.43}, "sites": [["Mn", "4i", 0.2791, 0, 0.3562], ["Au", "4i", 0.0976, 0, 0.4417], ["Au", "4i", 0.1752, 0, 0.9087], ["Au", "4i", 0.3539, 0, 0.8068], ["Au", "4i", 0.4593, 0, 0.2656], ["Al", "2a", 0, 0, 0]], "relaxed_in": "r²SCAN", "starting_structure": "a calculated one from the Alexandria database"}, "ground_state": {"method": "r²SCAN", "program": "our DFT code", "energy_above_hull_meV_per_atom": 34, "magnetic_order": "antiferromagnetic"}, "notes_on_the_results": {"notes": ["The remaining notes are on the crystal's structure and ground state.", "Against the structure on which the magnetic orders were first compared, the lowest one's relaxation strains the crystal by up to 1.4% and shifts atoms by up to 0.12 Å."]}, "run_times": {"this_property": ["Our DFT code, r²SCAN single point with Bader charges (22 atoms, 288 k-points, spin-polarised): 2.3 min on 16 vCPUs (AMD EPYC)."]}}